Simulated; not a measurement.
{"material": "amorphous Zr₆₁Si₂₀Ta₁₉ oxide", "family": "optical oxide films and glasses", "design": {"base": "Zr", "second": "Si", "second_percent": 20, "third": "Ta", "third_percent": 19, "fourth": null, "fourth_percent": 0}, "nominal_atomic_percent": {"O": 67.69, "Si": 6.46, "Ta": 6.14, "Zr": 19.71}, "method": "One cell of this glass, which learned potentials quenched from the melt and DFT then relaxed. One cell's values scatter about the glass's. Springs kept the hot anions from pairing. So fast a quench leaves more disorder than a real glass has, and the composition may really crystallise or unmix. VASP then calculated the cells in r²SCAN+rVV10 at one k-point, without spin. A cell counts as relaxed if no force is over 0.15 eV/Å. A learned potential proposes how the ions follow a strain or a field, and directions in which it slides are pinned. That can leave one cell's modulus a fifth too high. The moduli are Voigt's averages, an upper bound. Neighbours are counted within 1.32 times the cation's usual distance to its three nearest anions, and their means are over the cations. The mean bond length averages each kind of bond's median. The formation energy is from the elements' crystals and molecules, whose runs had their own cutoff and k-meshes, with no correction. The electrons' responses are plain r²SCAN's. The spectrum is of independent electrons on a finer mesh, with the empty bands raised by HSE06's shift. Tauc's line is fitted where α is 30,000 to 200,000 per cm, and no gap is given where it ends well below the cells' lowest transitions. The index is at 633 nm, from ε∞ in a finite field, with that spectrum's dispersion.", "check_against_measurements": {"summary": "Against measurements on dense films and bulk glasses of oxides and oxynitrides, this method's mean error, and its root-mean-square error in a change, were: density 1% low and 5% (45 cases); Young's modulus 18% low and 21% (29 cases); index 1% high and 3% (34 cases); dielectric constant κ 3% low and 37% (76 cases); Tauc gap 13% low and 23% (31 cases, and 1 with no value). Over amorphous materials of all sorts, they were 1% high and 2% for 50 bond lengths, and 1% high and 13% for 53 coordination numbers. No formation energy or thermal conductivity was compared.", "properties": {"density": {"bar": "met", "least_change_taken_as_resolved": "12%"}, "Young's modulus": {"bar": "missed, with an error in a change of 21% (23% among films), against a bar of 11% and 64% for predicting no change", "least_change_taken_as_resolved": "26%"}, "refractive index": {"bar": "missed, with an error in a change of 4.1% among films, against a bar of 3.5% and 19% for predicting no change", "least_change_taken_as_resolved": "7%"}, "dielectric constant κ": {"bar": "missed, with an error in a change of 37% (45% among films), against a bar of 15% and 90% for predicting no change", "least_change_taken_as_resolved": "57%"}, "Tauc gap": {"bar": "missed, with an error in a change of 23%, against a bar of 9% and 39% for predicting no change", "least_change_taken_as_resolved": "26%"}, "mean bond length": {"bar": "missed, with an error in a change of 2.7% among films, against a bar of 2% and 22% for predicting no change", "least_change_taken_as_resolved": "4%"}, "mean coordination number": {"bar": "missed, with an error in a change of 13% (15% among films), against a bar of 10% and 69% for predicting no change", "least_change_taken_as_resolved": "17%"}}}, "known_limit": "In the comparison with measurements, five of nine films with much La or Zr had a calculated κ of 1.6 to 1.8 times the measured one, though two of LaLuO₃ had a third too little. So a rise in κ that comes from adding either may not be real.", "atoms_in_the_cell": {"O": 67, "Si": 7, "Ta": 6, "Zr": 19}, "density_g_per_cm3": 5.096, "youngs_modulus_gpa": 108.714, "mean_coordination": 5.625, "mean_bond_length_angstrom": 2.022, "formation_energy_ev_per_atom": -3.345, "bulk_modulus_gpa": 89.67, "shear_modulus_gpa": 41.88, "failures": [], "structure_from_the_learned_potential": {"cubic_cell_side_angstrom": 11.017, "positions_angstrom": {"O": [[8.462, 0.203, 9.106], [2.06, 8.919, 9.038], [1.143, 10.281, 2.889], [6.148, 2.352, 2.002], [3.475, 9.344, 2.904], [3.115, 1.037, 1.691], [4.52, 3.264, 0.151], [5.063, 9.746, 8.518], [7.063, 3.474, 10.767], [9.17, 8.572, 5.115], [0.419, 8.106, 4.187], [3.344, 6.028, 6.142], [10.92, 10.517, 8.539], [6.015, 1.067, 10.571], [0.194, 5.892, 0.607], [4.567, 5.775, 2.349], [1.031, 3.158, 2.119], [8.24, 6.973, 0.911], [0.979, 10.177, 10.892], [2.269, 0.655, 9.091], [0.782, 7.242, 6.924], [3.51, 1.342, 6.797], [9.998, 5.604, 5.791], [3.931, 3.376, 3.204], [4.161, 6.706, 8.486], [10.598, 2.796, 4.272], [0.565, 1.888, 6.65], [7.496, 6.31, 9.323], [0.487, 8.284, 1.455], [7.457, 6.288, 5.052], [10.497, 5.345, 8.243], [10.214, 1.288, 1.967], [6.553, 10.391, 2.293], [9.151, 9.747, 0.159], [2.96, 7.451, 0.982], [5.559, 4.546, 8.968], [10.512, 7.8, 9.814], [6.234, 9.72, 5.615], [6.141, 7.044, 7.146], [9.593, 6.558, 3.132], [3.271, 3.992, 8.111], [3.243, 9.236, 6.45], [6.993, 4.27, 7.123], [1.778, 1.345, 4.354], [9.413, 9.22, 2.651], [9.249, 7.603, 7.485], [1.863, 3.721, 5.391], [7.208, 8.149, 3.478], [8.509, 2.885, 8.42], [4.845, 7.533, 4.431], [5.0, 6.454, 10.77], [5.254, 4.84, 4.836], [8.95, 1.227, 6.436], [2.025, 6.09, 3.303], [6.216, 0.884, 7.647], [4.271, 0.027, 4.476], [7.813, 3.225, 4.642], [7.462, 9.096, 8.147], [6.633, 9.187, 10.51], [5.604, 7.919, 1.825], [9.271, 4.636, 10.561], [5.746, 2.095, 5.106], [2.161, 3.948, 10.804], [0.33, 2.718, 9.073], [1.862, 6.116, 9.527], [7.051, 4.872, 2.921], [9.549, 4.013, 2.362]], "Si": [[10.388, 6.488, 7.101], [9.893, 8.103, 3.777], [10.579, 2.716, 2.61], [5.955, 2.49, 0.378], [1.373, 10.387, 9.333], [4.478, 6.925, 1.201], [0.913, 2.444, 5.156]], "Ta": [[6.559, 10.815, 9.228], [9.464, 5.64, 1.174], [2.757, 0.144, 3.282], [5.98, 3.279, 3.687], [6.124, 6.551, 3.535], [7.495, 4.43, 9.167]], "Zr": [[3.105, 4.985, 4.402], [1.24, 7.743, 10.668], [1.857, 8.04, 2.865], [9.337, 9.159, 9.097], [2.631, 7.625, 7.353], [9.921, 1.463, 8.117], [2.897, 2.997, 1.478], [7.602, 8.969, 1.409], [7.575, 8.208, 6.145], [0.302, 4.624, 9.846], [3.678, 4.961, 9.828], [5.463, 9.484, 3.66], [5.974, 7.671, 9.146], [2.242, 2.272, 7.886], [5.132, 5.344, 7.005], [8.847, 4.962, 4.369], [10.66, 10.341, 1.448], [4.598, 10.713, 6.605], [7.326, 2.314, 6.49]]}}, "structure_relaxed_by_dft": {"cubic_cell_side_angstrom": 11.002, "positions_angstrom": {"O": [[8.45, 0.191, 9.083], [2.069, 8.904, 9.029], [1.135, 10.264, 2.874], [6.158, 2.346, 2.001], [3.463, 9.323, 2.908], [3.114, 1.04, 1.665], [4.529, 3.267, 0.153], [5.054, 9.723, 8.503], [7.084, 3.466, 10.751], [9.126, 8.596, 5.111], [0.398, 8.112, 4.189], [3.34, 6.025, 6.13], [10.92, 10.494, 8.535], [6.007, 1.069, 10.563], [0.209, 5.881, 0.618], [4.539, 5.745, 2.356], [1.04, 3.178, 2.124], [8.215, 6.983, 0.906], [1.003, 10.167, 10.889], [2.286, 0.666, 9.079], [0.772, 7.228, 6.925], [3.486, 1.336, 6.764], [9.995, 5.593, 5.775], [3.926, 3.353, 3.216], [4.149, 6.684, 8.484], [10.578, 2.809, 4.268], [0.564, 1.882, 6.643], [7.506, 6.328, 9.314], [0.461, 8.268, 1.448], [7.449, 6.287, 5.039], [10.436, 5.323, 8.239], [10.196, 1.31, 1.944], [6.52, 10.387, 2.279], [9.147, 9.731, 0.149], [2.943, 7.434, 0.988], [5.584, 4.556, 8.968], [10.5, 7.776, 9.796], [6.217, 9.697, 5.605], [6.12, 7.035, 7.145], [9.567, 6.565, 3.127], [3.329, 3.994, 8.069], [3.24, 9.21, 6.43], [7.01, 4.286, 7.114], [1.764, 1.346, 4.336], [9.394, 9.23, 2.644], [9.229, 7.594, 7.467], [1.872, 3.716, 5.396], [7.204, 8.142, 3.449], [8.507, 2.871, 8.406], [4.842, 7.5, 4.434], [4.995, 6.432, 10.769], [5.256, 4.812, 4.839], [8.94, 1.209, 6.428], [2.002, 6.086, 3.311], [6.197, 0.879, 7.634], [4.259, 0.027, 4.465], [7.796, 3.23, 4.651], [7.442, 9.093, 8.142], [6.613, 9.179, 10.503], [5.578, 7.901, 1.828], [9.263, 4.644, 10.55], [5.751, 2.054, 5.112], [2.164, 3.936, 10.77], [0.342, 2.719, 9.055], [1.855, 6.099, 9.498], [7.036, 4.857, 2.919], [9.539, 4.023, 2.354]], "Si": [[10.367, 6.47, 7.098], [9.854, 8.113, 3.779], [10.568, 2.73, 2.602], [5.965, 2.492, 0.38], [1.392, 10.377, 9.326], [4.456, 6.902, 1.211], [0.911, 2.443, 5.151]], "Ta": [[6.543, 10.801, 9.218], [9.454, 5.66, 1.181], [2.75, 0.149, 3.263], [5.964, 3.252, 3.699], [6.125, 6.536, 3.517], [7.523, 4.438, 9.157]], "Zr": [[3.105, 4.987, 4.396], [1.242, 7.733, 10.653], [1.832, 8.033, 2.867], [9.326, 9.137, 9.078], [2.626, 7.601, 7.348], [9.924, 1.447, 8.105], [2.903, 2.999, 1.468], [7.588, 8.968, 1.402], [7.552, 8.195, 6.162], [0.299, 4.614, 9.837], [3.688, 4.953, 9.811], [5.451, 9.462, 3.65], [5.962, 7.657, 9.145], [2.251, 2.287, 7.867], [5.123, 5.315, 7.004], [8.841, 4.951, 4.357], [10.642, 10.341, 1.439], [4.589, 10.691, 6.587], [7.327, 2.31, 6.496]]}}, "run_times": ["melt and quench on the learned potential PET-MAD-S 1.6 (with VASP's single points, to correct its pressure), 6 runs (96 to 102 atoms): 4,011 to 5,627 s each on 4 vCPUs (AMD EPYC, Intel Xeon).", "r²SCAN+rVV10 relaxation in VASP, 6 runs (96 to 102 atoms): 279 to 871 s each on 16 vCPUs (AMD EPYC, Intel Xeon).", "r²SCAN response to a field in VASP, 4 runs (99 to 102 atoms): 972 to 2,328 s each on 16 vCPUs (AMD EPYC, Intel Xeon).", "r²SCAN+rVV10 force constants in VASP, 4 runs (99 to 102 atoms): 443 to 729 s each on 16 vCPUs (AMD EPYC, Intel Xeon).", "r²SCAN+rVV10 elastic constants in VASP, 6 runs (96 to 102 atoms): 641 to 1,389 s each on 16 vCPUs (AMD EPYC, Intel Xeon).", "HSE06 levels in VASP, 4 runs (99 to 102 atoms): 167 to 267 s each on 16 vCPUs (AMD EPYC, Intel Xeon).", "r²SCAN optical spectrum in VASP, 4 runs (99 to 102 atoms): 352 to 960 s each on 16 vCPUs (AMD EPYC, Intel Xeon).", "r²SCAN response to a field in VASP (again, by damped steps, as the Born charges had missed their sum rule) (99 atoms): 1,782 s on 16 vCPUs (Intel Xeon)."]}